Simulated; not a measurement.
{"formula": "C14H12ClCuN2O4", "space_group": "C2/c", "property": "refractive index and optical absorption", "method": {"name": "r²SCAN+rVV10 by independent particles, moved to HSE06's gap, without excitons, local fields, phonons or spin–orbit coupling", "program": "dft", "known_error": "In our tests on 54 crystals with direct gaps over 1.2 eV, it missed the refractive index measured below the gap by 3% on average, while Abbe numbers were about a quarter too high, and absorption near the edge was often only half the measured."}, "notes": ["The onsets share the error of HSE06's gap. In our tests on 80 compounds of Cu or Ag, HSE06 missed the measured gap by 0.35 eV on average, and was usually too narrow.", "Coordinates of k are in the reciprocal axes of the conventional cell.", "The remaining notes are on the crystal's structure and ground state.", "r²SCAN binds monovalent Cu in halides too weakly against divalent Cu and the metal, by 0.3 to 0.5 eV for each Cu atom in our tests against measurement. So it makes the real CuCl, CuBr and CuI unstable, and halides with less Cu too stable.", "r²SCAN+rVV10 puts Cu's and Ag's filled d levels too high, so such a compound's gap is typically 0.6 to 1.1 eV too narrow, and can close."], "caution": "Some of these results are doubtful; see the notes after them.", "values": {"refractive_index_at_long_wavelengths": 1.82, "electronic_permittivity": 3.33, "refractive_index_at_589_nm": 1.91, "refractive_index_at_589_nm_by_polarisation": {"at 23° from a": 1.6, "along b": 1.95, "at 38° from c": 2.14}, "birefringence_at_long_wavelengths": 0.427, "birefringence_at_589_nm": 0.541, "abbe_number": null, "onset_of_direct_absorption_at_1_per_μm_eV": 2.49, "onset_above_band_gap_eV": 0.21, "onset_of_direct_absorption_at_10_per_μm_eV": 3.23, "direct_absorption_at_589_nm_per_μm": 0, "efficiency_of_an_ideal_solar_cell_0.5_μm_thick_by_direct_absorption_percent": 10.0}, "structure": {"cell": {"a": 11.123, "b": 11.442, "c": 10.784, "beta": 105.36}, "sites": [["N", "8f", 0.0996, 0.0043, 0.4138], ["H", "8f", 0.0502, 0.3965, 0.9379], ["H", "8f", 0.0532, 0.1699, 0.8766], ["H", "8f", 0.0618, 0.3859, 0.4727], ["H", "8f", 0.1516, 0.1731, 0.4691], ["H", "8f", 0.182, 0.2399, 0.0902], ["H", "8f", 0.212, 0.3827, 0.3159], ["Cu", "4e", 0, 0.0573, 0.25], ["C", "8f", 0.0237, 0.4435, 0.5336], ["C", "8f", 0.1071, 0.1096, 0.9471], ["C", "8f", 0.1629, 0.0826, 0.4998], ["C", "8f", 0.1674, 0.3899, 0.7265], ["C", "8f", 0.1787, 0.1483, 0.065], ["C", "8f", 0.237, 0.0511, 0.6196], ["C", "8f", 0.2465, 0.067, 0.1523], ["O", "8f", 0.1187, 0.4772, 0.6465], ["O", "8f", 0.1402, 0.2879, 0.7045], ["Cl", "4e", 0, 0.2589, 0.25]], "relaxed_in": "r²SCAN+rVV10", "starting_structure": "a measured one from the Crystallography Open Database"}, "ground_state": {"method": "r²SCAN+rVV10", "program": "dft", "energy_above_hull_meV_per_atom": 253, "magnetic_order": "none"}, "notes_on_the_results": {"notes": ["Every transition is moved up by 1.23 eV, which makes the least direct gap 2.29 eV, as in HSE06. That is also its band gap, to within 0.02 eV.", "The transition across r²SCAN+rVV10's least direct gap, at a point near k = (0.34, 0.03, 0.14), is forbidden or nearly so: its Kane energy 2|p|²/m is under 0.01 eV. No transition at that point up to 3.0 eV higher has a mean Kane energy of 1 eV.", "Some polarisation reaches 1 per μm at 2.33 eV, but from 2.81 to 2.98 eV none does, and only at 3.21 eV do they all. The first polarisation lies at 43° from a and the last at 4° from a, 47° apart. In between, the strongest absorption falls back to 0.52 per μm, at 2.89 eV.", "Up to 9 eV, the mean ε₂, smoothed by 0.1 eV, has peaks of 3.3 at 3.5 eV, 5.4 at 6.4 eV, 2.0 at 7.5 eV and 2.1 at 8.1 eV.", "The mean index rises by 0.0530 from 656 to 486 nm, for an Abbe number of 17.2, which doesn't count, since the crystal absorbs at or near those wavelengths.", "Sunlight (AM1.5G) offers 9.3 mA/cm² above the band gap of 2.28 eV, of which a film 500 nm thick on a mirror, with no reflection at its front, absorbs 5.5. With only the radiative loss of a perfect absorber with that gap, a film's efficiency would be 10.0%. That is as uncertain as the absorption near the edge.", "The shift exceeds the gap that it corrects, so the strength of the absorption near the edge is uncertain. Local fields would lower the index and the absorption most for light polarised perpendicular to its chains.", "A weaker band lies below the main absorption, and the onset at 1 per μm may be either's.", "The remaining notes are on the crystal's structure and ground state.", "Its volume ends 5% smaller than in the measured structure from which it began. The calculation leaves out thermal and zero-point expansion."]}, "run_times": {"this_property": ["HSE06 single point with band energies (68 atoms, 18 k-points, bands at 7 k-points): 43 s on 32 vCPUs (AMD EPYC).", "r²SCAN+rVV10 single point with independent-particle optics (68 atoms, 32 k-points, 16-point k-mesh for the optics, 290 bands, k·p interpolation between the k-points): 48 s on 16 vCPUs (AMD EPYC).", "r²SCAN+rVV10 single point with independent-particle optics (68 atoms, 32 k-points, 1 k-point for the optics, 81 empty bands): 42 s on 16 vCPUs (AMD EPYC).", "Together these used 47 vCPU-minutes."]}}